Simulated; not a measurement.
{"formula": "Sc4Pt2Ga", "space_group": "R-3m", "property": "relaxed structure and formation energy", "method": {"name": "r²SCAN", "program": "dft", "known_error": "On alloys and other crystals with few anions or none in our tests, it missed measured formation enthalpies by 0.05 eV per atom and volumes by 1.5% on average. Its competing phases and elements may have used any of our builds. Put on one zero, their energies agreed within 0.13 meV per atom in nine of ten, but about one magnetic run in fifty ended in another state."}, "notes": ["A learned potential took the relaxation's first steps, and DFT finished it. No distortion of lower symmetry was looked for, except any that an order of spins or orbitals brings, so the crystal may be unstable against one.", "The values with spin–orbit coupling rest on a further run, with no atom moved. All the others leave it out.", "The hull is built from a list of measured and predicted phases of these elements, in the same method. Most of those were relaxed by a learned potential and then loosely by DFT, which in a few left the potential's cell as it was.", "In our tests the cohesive energies of 22 transition metals missed by 0.4 eV per atom on average, and a compound carries its elements' errors in proportion.", "The states at the Fermi level are averaged over about 0.1 eV.", "A label such as Sc1 counts that element's sites, in the structure's order.", "The formation energy is relative to hcp Sc (ferromagnetic in r²SCAN, unlike the real metal; the moments lower that metal by about 40 meV per Sc atom), fcc Pt and α-Ga.", "Our list of phases has no other structure of this formula, so none was compared."], "structure": {"cell": {"a": 4.612, "c": 22.551}, "sites": [["Sc", "6c", 0, 0, 0.1284], ["Sc", "6c", 0, 0, 0.3808], ["Pt", "6c", 0, 0, 0.2509], ["Ga", "3a", 0, 0, 0]], "relaxed_in": "r²SCAN", "before_relaxation": {"source": "a calculated one from the Alexandria database", "space_group": "R-3m", "cell": {"a": 4.633, "c": 22.644}, "sites": [["Sc", "6c", 0, 0, 0.1287], ["Sc", "6c", 0, 0, 0.3812], ["Pt", "6c", 0, 0, 0.2509], ["Ga", "3a", 0, 0, 0]]}}, "values": {"formation_energy_eV_per_atom": -0.989, "energy_above_hull_meV_per_atom": 53, "cohesive_energy_eV_per_atom": 5.32, "band_gap_eV": 0.0, "states_at_fermi_level_per_eV_per_atom": 0.62, "unenhanced_sommerfeld_coefficient_mJ_per_K2_per_mol_of_atoms": 1.45, "density_g_per_cm3": 7.67, "volume_Å3_per_atom": 19.78, "magnetic_order": "none", "formation_energy_with_spin_orbit_eV_per_atom": -0.987, "band_gap_with_spin_orbit_eV": 0.0, "states_at_fermi_level_with_spin_orbit_per_eV_per_atom": 0.64, "dimensions_of_bonding": 3, "is_polar": false, "nearest_neighbours_Å": {"Sc–Pt": 2.76, "Sc–Ga": 2.87}, "neighbours": {"Sc1": "4 Pt (1 at 2.76 and 3 at 2.86 Å), 1 Ga at 2.90 Å and 6 Sc (3 at 3.17 and 3 at 3.23 Å)", "Sc2": "4 Pt (3 at 2.78 and 1 at 2.93 Å), 3 Ga at 2.87 Å and 6 Sc (3 at 3.23 and 3 at 3.42 Å)", "Pt": "8 Sc at 2.76 to 2.93 Å and 3 Ga at 3.25 Å", "Ga": "8 Sc (6 at 2.87 and 2 at 2.90 Å) and 6 Pt at 3.25 Å"}, "lowest_mixture_of_other_formulas": [{"formula": "Sc2PtGa", "space_group": "P2_1/m", "share_of_atoms": 0.571, "formation_energy_eV_per_atom": -1.037, "structure_is_by_analogy": true}, {"formula": "Sc2Pt", "space_group": "Pnma", "share_of_atoms": 0.429, "formation_energy_eV_per_atom": -1.047, "structure_is_from": "the Materials Project"}], "energy_above_that_mixture_meV_per_atom": 53}, "notes_on_the_results": {"notes": ["No lower state came from starting with parallel or opposed spins."]}, "run_times": {"relaxation_and_ground_state": ["The learned potential PET-MAD, first guess at the structure, which DFT may not use (7 atoms): 13 s on 4 vCPUs (AMD EPYC).", "r²SCAN single point, 11 runs: from 9 s (7 atoms, 64 k-points, spin-polarised) to 24 s (14 atoms, 128 k-points, spin-polarised, light settings) on 4 vCPUs, summing to 2.5 min.", "r²SCAN relaxation (7 atoms, 256 k-points, 4 steps): 14 s on 4 vCPUs (AMD EPYC).", "r²SCAN single point with band energies (7 atoms, 392 k-points, bands at 154 k-points): 19 s on 4 vCPUs (AMD EPYC).", "r²SCAN single point with density of states (7 atoms, 196 k-points, 1,568-point k-mesh for the density of states): 16 s on 4 vCPUs (AMD EPYC).", "r²SCAN+SOC single point with density of states (7 atoms, 196 k-points, 1,568-point k-mesh for the density of states): 20 s on 16 vCPUs (AMD EPYC).", "Together these used 20 vCPU-minutes."]}}